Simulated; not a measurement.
{"formula": "SrCrF5", "space_group": "P2_1/c", "property": "relaxed structure and formation energy", "method": {"name": "r²SCAN+U (U = 1 eV on Cr)", "program": "dft", "known_error": "On oxides and halides with a U in our tests, it missed measured formation enthalpies by 0.03 eV per atom and volumes by 1% on average. Its competing phases and elements may have used any of our builds. Put on one zero, their energies agreed within 0.13 meV per atom in nine of ten, but about one magnetic run in fifty ended in another state."}, "notes": ["A learned potential took the relaxation's first steps, and DFT finished it. No distortion of lower symmetry was looked for, except any that an order of spins or orbitals brings, so the crystal may be unstable against one.", "The hull is built from a list of measured and predicted phases of these elements, in the same method. Most of those were relaxed by a learned potential and then loosely by DFT, which in a few left the potential's cell as it was.", "The energies of the metals with a U, and of O₂, F₂ and Cl₂, each have a shift that is fitted to measured formation enthalpies.", "In our tests on fluorides of Cr and Co, the method favoured the metal's higher valence by about 0.2 eV per metal atom, which bears on the energy above the hull.", "A label such as F1 counts that element's sites, in the structure's order.", "The formation energy is relative to fcc Sr (ferromagnetic in r²SCAN, unlike the real metal; the moments lower that metal by about 8 meV per Sr atom), Cr's fitted energy and F₂'s fitted energy.", "In our tests on five chlorides and bromides, the gap in r²SCAN with a U was up to 1.5 eV too narrow. We have tested no fluoride, whose gap may be several eV too narrow.", "r²SCAN+U can choose the wrong magnetic order, or give one to a crystal that really has none."], "caution": "Some of these results are doubtful; see the notes after them.", "structure": {"cell": {"a": 5.626, "b": 10.537, "c": 7.706, "beta": 109.51}, "sites": [["Sr", "4e", 0.0322, 0.0206, 0.2569], ["Cr", "4e", 0.3887, 0.2464, 0.5978], ["F", "4e", 0.1074, 0.1301, 0.5544], ["F", "4e", 0.155, 0.1159, 0.0079], ["F", "4e", 0.3394, 0.6443, 0.3624], ["F", "4e", 0.3619, 0.2096, 0.3406], ["F", "4e", 0.4003, 0.6071, 0.8177]], "relaxed_in": "r²SCAN+U (U = 1 eV on Cr)", "before_relaxation": {"source": "a guess, made by putting other elements into a known structure and scaling its cell", "space_group": "P2_1/c", "cell": {"a": 5.733, "b": 10.518, "c": 7.932, "beta": 110.02}, "sites": [["Sr", "4e", 0.0269, 0.0178, 0.254], ["Cr", "4e", 0.3969, 0.2464, 0.6004], ["F", "4e", 0.1136, 0.1184, 0.5552], ["F", "4e", 0.1452, 0.1126, 0.0076], ["F", "4e", 0.3278, 0.6368, 0.3587], ["F", "4e", 0.3501, 0.2065, 0.3379], ["F", "4e", 0.3786, 0.6036, 0.8122]]}}, "values": {"formation_energy_eV_per_atom": -3.552, "energy_above_hull_meV_per_atom": 26, "band_gap_eV": 3.33, "gap_is_direct": true, "least_direct_gap_eV": 3.33, "density_g_per_cm3": 3.62, "volume_Å3_per_atom": 15.38, "magnetic_order": "antiferromagnetic", "kind_of_order_is_decided_in_this_method": false, "net_moment_μB_per_formula_unit": 0.0, "dimensions_of_bonding": 3, "is_polar": false, "nearest_neighbours_Å": {"Cr–F": 1.86, "Sr–F": 2.37}, "neighbours": {"Sr": "7 F at 2.37 to 2.65 Å", "Cr": "6 F at 1.86 to 1.98 Å [CrF₆ octahedron, angles 85 to 95°]", "F1 and F2": "1 Cr at 1.92 to 1.94 Å and 2 Sr at 2.43 to 2.47 Å", "F3 and F5": "1 Cr at 1.86 Å and 1 Sr at 2.37 to 2.38 Å", "F4": "2 Cr at 1.98 Å (154° apart) and 1 Sr at 2.65 Å"}, "shortest_distances_of_other_pairs_Å": {"Sr–Cr": 3.61, "Cr–Cr": 3.85, "Sr–Sr": 3.88}, "lowest_mixture_of_other_formulas": [{"formula": "Sr5Cr3F19", "space_group": "P1", "share_of_atoms": 0.771, "formation_energy_eV_per_atom": -3.725, "structure_is_from": "the Materials Project"}, {"formula": "CrF3", "space_group": "R-3c", "share_of_atoms": 0.229, "formation_energy_eV_per_atom": -3.044, "structure_is_from": "the Materials Project"}], "energy_above_that_mixture_meV_per_atom": 17}, "notes_on_the_results": {"notes": ["Through its 7 F, Sr shares edges with 2 Sr and 2 Cr, and corners with 4 Cr. Through its 6 F, Cr shares edges with 2 Sr, and corners with 4 Sr and 2 Cr (Cr–F–Cr 154°).", "The crystal lies 26 meV per atom above another structure of this formula, one built by analogy with a form of BaCrF₅, in space group P2_12_12_1. That structure has a formation energy of −3.578 eV per atom and 13.3 Å³ per atom, and is listed with 28 atoms in its primitive cell. On its own mesh of k-points, that structure's gap is 4.0 eV in r²SCAN+U (a full calculation may find another magnetic order, and a gap that differs by about 1 eV).", "The magnetic order is undecided, since the lowest states are too close to rank with confidence.", "The gap depends on the order: in r²SCAN+U and on the same k-points, another state, with a net moment of 1.5 μB per formula unit, has a gap that is 0.43 eV narrower.", "Occupations of the d shells' natural orbitals, out of 1 for each spin, with U = 1 eV on Cr: Cr, majority 0.97 × 3, 0.25, 0.21 and minority 0.21, 0.17, 0.10, 0.08 × 2.", "The band gap is direct, at the zone-boundary point k = (0.5, 0, 0). The valence bands are as high at the zone-boundary point k = (0.5, 0, −0.5), to within 0.01 eV. Here k is in the reciprocal axes of the conventional cell."]}, "run_times": {"relaxation_and_ground_state": ["The learned potential PET-OMat, first guess at the structure, which DFT may not use (28 atoms): 9 s on 4 vCPUs (AMD EPYC).", "r²SCAN+U single point, 20 runs (spin-polarised): from 9 s (28 atoms, 24 k-points, light settings) to 74 s (28 atoms, 90 k-points) on 16 vCPUs, summing to 9.7 min.", "r²SCAN+U single point (28 atoms, 24 k-points, light settings): 53 s on 4 vCPUs (Intel Xeon).", "r²SCAN+U relaxation (28 atoms, 24 k-points, spin-polarised, 7 steps): 24 s on 16 vCPUs (Intel Xeon).", "r²SCAN+U single point with band energies, 2 runs (28 atoms, 90 k-points, spin-polarised): 59 s (bands at 20 k-points) and 2.3 min (bands at 78 k-points) on 16 vCPUs (Intel Xeon).", "Together these used 3.6 vCPU-hours."]}}